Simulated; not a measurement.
{"formula": "Sr2TbRuO6", "space_group": "P2_1/c", "property": "relaxed structure and formation energy", "method": {"name": "r²SCAN", "program": "our DFT code", "known_error": "On compounds of trivalent lanthanides with 4f in the core in our tests, it missed measured volumes by 1.5% and five formation enthalpies by 0.1 eV per atom on average. Its competing phases and elements may have used any of our builds. Put on one zero, their energies agreed within 0.13 meV per atom in nine of ten, but about one magnetic run in fifty ended in another state."}, "notes": ["A learned potential took the relaxation's first steps, and DFT finished it. No distortion of lower symmetry was looked for, except any that an order of spins or orbitals brings, so the crystal may be unstable against one.", "The hull is built from a list of measured and predicted phases of these elements, in the same method. Most of those were relaxed by a learned potential and then loosely by DFT, which in a few left the potential's cell as it was.", "A label such as O1 counts that element's sites, in the structure's order.", "Our list of phases has no other structure of this formula, so none was compared.", "Tb is calculated as trivalent, with its 4f electrons held in the core, so their moment and levels are left out. Its PAW file is pslibrary's, regenerated with an added f projector that was set by agreement with VASP.", "Holding 4f in the core leaves false steps in formation energy from one lanthanide to the next. In our tests against measurement, and relative to La₂O₃, the sesquioxides in plain r²SCAN are bound too weakly by 0.4 eV for each Pr, 0.25 for Nd and 0.1 for Sm, and too strongly by up to 0.1 for Tb to Er and 0.2 for Tm. Gd's and Lu's, with 4f in the valence, are 0.15 and 0.2 too weak on that scale. The steps are smaller in alloys. The energy above the hull mostly cancels these steps. A frozen 4f shell overstates the lanthanides' contraction. In our r²SCAN tests against measured cells, insulators' volumes were typically 2% too large with Pr or Nd and 1 to 2% too small with Dy to Tm, against 0.5% too large with Y, La or Lu. Tb's filled 4f level can really lie above the anions' bands, and narrow the gap greatly. Tb₂O₃'s measured optical gap is 3.8 eV (quoted by Gillen et al., arXiv:1208.0503), while in our test HSE06 gave 5.1 with Tb's 4f shell frozen.", "The calculation leaves out spin–orbit coupling, which is strong on Ru, and can change or remove the moments, and with them the order and any gap.", "r²SCAN can choose the wrong magnetic order, or give one to a crystal that really has none."], "caution": "Some of these results are doubtful; see the notes after them.", "values": {"formation_energy_eV_per_atom": -2.727, "energy_above_hull_meV_per_atom": 0, "band_gap_eV": 1.12, "gap_is_direct": false, "least_direct_gap_eV": 1.29, "density_g_per_cm3": 6.4, "volume_Å3_per_atom": 13.79, "magnetic_order_without_4f_moments": "antiferromagnetic", "kind_of_order_is_decided_in_this_method": true, "net_moment_without_4f_moments_μB_per_formula_unit": 0.0, "dimensions_of_bonding": 3, "is_polar": false, "nearest_neighbours_Å": {"Ru–O": 1.96, "Tb–O": 2.23, "Sr–O": 2.53}, "neighbours": {"Sr": "10 O (8 at 2.53 to 2.91 and 2 at 3.27 to 3.29 Å) [2 more O at 3.45 to 3.49 Å]", "Tb": "6 O (2 at 2.23 and 4 at 2.24 Å) [TbO₆ octahedron]", "Ru": "6 O at 1.96 Å [RuO₆ octahedron]", "O1": "1 Ru at 1.96 Å, 1 Tb at 2.23 Å and 4 Sr (2 at 2.53 to 2.64 and 2 at 3.27 to 3.29 Å)", "O2": "1 Ru at 1.96 Å, 1 Tb at 2.24 Å and 3 Sr (1 at 2.55, 1 at 2.77 and 1 at 2.91 Å)", "O3": "1 Ru at 1.96 Å, 1 Tb at 2.24 Å and 3 Sr (1 at 2.55, 1 at 2.78 and 1 at 2.87 Å)"}, "shortest_distances_of_other_pairs_Å": {"Sr–Ru": 3.39, "Sr–Tb": 3.4}, "lowest_mixture_of_other_formulas": [{"formula": "Sr4Ru2O9", "space_group": "P321", "share_of_atoms": 0.75, "formation_energy_eV_per_atom": -2.319, "structure_is_from": "the Materials Project"}, {"formula": "Tb2O3", "space_group": "Ia-3", "share_of_atoms": 0.25, "formation_energy_eV_per_atom": -3.871, "structure_is_from": "the Materials Project"}], "energy_above_that_mixture_meV_per_atom": -20}, "measured": ["Measured at an unlisted temperature: a = 5.793 Å, b = 5.811 Å, c = 10.020 Å and β = 125.07° (Journal of Alloys and Compounds 323, 455, 2001; COD 1525912). The relaxed volume is 0.1% smaller. In the measured cell, the relaxed fractional coordinates put every atom within 0.04 Å of its measured place.", "The measured magnetic order of its Tb atoms is antiferromagnetic, in a type I pattern, at 10 K, by neutron diffraction, on a powder (Doi et al., Journal of Materials Chemistry, 2000). The calculation holds the 4f electrons of Tb in the core, and so leaves out their moments.", "A real order can be non-collinear, or repeat over a longer distance than any of the few arrangements that are calculated.", "Measured: volume 13.80 Å³/atom (diffraction)."], "structure": {"cell": {"a": 5.777, "b": 5.828, "c": 9.99, "beta": 124.94}, "sites": [["Sr", "4e", 0.259, 0.0357, 0.7507], ["Tb", "2a", 0, 0, 0], ["Ru", "2d", 0.5, 0, 0.5], ["O", "4e", 0.1931, 0.019, 0.2677], ["O", "4e", 0.2703, 0.698, 0.0386], ["O", "4e", 0.3459, 0.23, 0.0408]], "relaxed_in": "r²SCAN", "before_relaxation": {"source": "a measured one from the Crystallography Open Database", "space_group": "P2_1/c", "cell": {"a": 5.793, "b": 5.811, "c": 10.02, "beta": 125.07}, "sites": [["Sr", "4e", 0.2583, 0.0291, 0.7512], ["Tb", "2a", 0, 0, 0], ["Ru", "2d", 0.5, 0, 0.5], ["O", "4e", 0.1972, 0.0153, 0.2668], ["O", "4e", 0.2677, 0.7012, 0.036], ["O", "4e", 0.342, 0.2301, 0.0387]]}}, "notes_on_the_results": {"notes": ["Through its 10 O, Sr shares faces with 2 Sr, 2 Tb and 2 Ru, edges with 4 Sr, 2 Tb and 2 Ru, and corners with 8 Sr. Through its 6 O, Tb shares faces with 4 Sr, edges with 4 Sr, and corners with 6 Ru. Through its 6 O, Ru shares faces with 4 Sr, edges with 4 Sr, and corners with 6 Tb.", "The formation energy is relative to fcc Sr (ferromagnetic in r²SCAN, unlike the real metal; the moments lower that metal by about 8 meV per Sr atom), hcp Tb (taken without spin, though weak 5d moments would lower that metal by about 20 meV per atom in r²SCAN with 4f frozen), hcp Ru and O₂ molecules.", "The relaxed crystal is itself among the listed phases, one from the Materials Project, and the Materials Project or the COD lists a sample in its space group.", "The band gap is indirect, from the zone-boundary point k = (0.5, 0.5, 0) to the zone-boundary point k = (0, 0, 0.5). The least direct gap lies at the zone-boundary point k = (0, 0, 0.5). Here k is in the reciprocal axes of the conventional cell.", "Without a U, the gap in r²SCAN of a compound with moments on an open d shell can be several times too narrow."]}, "run_times": {"relaxation_and_ground_state": ["The learned potential PET-OMat, first guess at the structure, which DFT may not use (20 atoms): 10 s on 4 vCPUs (Intel Xeon).", "Our DFT code, r²SCAN single point, 2 runs (20 atoms): 17 s (72 k-points, light settings) and 22 s (36 k-points, spin-polarised) on 4 vCPUs (AMD EPYC).", "Our DFT code, r²SCAN single point, 12 runs (spin-polarised): from 10 s (20 atoms, 64 k-points, light settings) to 33 s (40 atoms, 36 k-points, light settings) on 16 vCPUs (AMD EPYC), summing to 4.3 min.", "Our DFT code, r²SCAN relaxation (20 atoms, 72 k-points, spin-polarised, 5 steps): 21 s on 16 vCPUs (AMD EPYC).", "Our DFT code, r²SCAN single point with band energies, 2 runs (20 atoms, 150 k-points, spin-polarised): 28 s (bands at 29 k-points) and 46 s (bands at 147 k-points) on 16 vCPUs (AMD EPYC).", "Together these used 98 vCPU-minutes."]}}